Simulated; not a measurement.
{"step": "CHCCHCHO* → CCHCHO* + CH*", "face": "Pt(111)", "about": "Part of a network of reactions for the thermal atomic layer deposition of Pt on itself. The slab was cut from the crystal at rev-vdW-DF2's lattice (a = 3.954 Å), and is 6.8 Å thick, with its lowest 50% of atoms held. In rev-vdW-DF2's tests of this slab with Cl, CO and an adatom, a finer k-mesh than the energies' moved an energy of adsorption by up to 0.02 eV (1.5%), a wider cell (where the site was the same) by 0.03 eV (1.7%), and more held layers by 0.04 eV (2.7%), where the percentages are of those energies' mean size.", "method": "Plane-wave PAW DFT in our DFT code. rev-vdW-DF2 made the structures and vibrations, from starts that learned potentials proposed, and r²SCAN+rVV10, optB88-vdW and RPBE are single points on those structures. optB88-vdW is close kin to rev-vdW-DF2, so their agreement shows little, and RPBE has no dispersion, so it binds large fragments too weakly. A star marks what is adsorbed. Each fragment is alone in its cell on a clean face, where a film that grows is crowded and rough. Energies are electronic, with no zero-point energy unless they say so. The slab is Pt76, with its lowest 38 atoms held, in a cell of 1.29 nm² by 25 Å, with a dipole correction. Its k-mesh is 2×2 shifted for structures and 3×3 shifted for energies, which are extrapolated from a Gaussian smearing of 0.2 eV. Each energy had a search for lower electronic states. rev-vdW-DF2's also tested for a magnet, and the other methods have spin only where it found one. Wavenumbers are with the slab held still, so by the reduced mass the stretch of a bond to one of its atoms is too low, by up to about half where that atom is much the lighter. Reactants and products are each at their lowest found, and apart, from runs that aren't among those timed here. Atoms count as bonded within 1.22 times the sum of their covalent radii plus 0.1 Å, and hollows of different stacking aren't told apart.", "search": "The learned potential PET-MAD began 18 scans and 40 guesses with the bonds half made, and refined the lowest, which it also tried at 24 other places. Another learned potential climbed from 32 copies of the lowest tops. DFT tried 3 of the lowest paths, and a lower one may exist. Moves between sites and conformers are taken to be faster than the step. One calculator jumped between all these structures, which is the likely cause of any warning on its trajectory's energy.", "known_errors": ["Against 15 barriers of small molecules on Ru, Rh, Ir and NiAl, derived from measurements (three are those of functionals that match molecular beams, one of them RPBE), the mean absolute error was 0.41 eV (46% of the mean size) in rev-vdW-DF2, 0.50 (55%) in r²SCAN+rVV10, 0.35 (39%) in optB88-vdW and 0.16 (18%) in RPBE. On average rev-vdW-DF2 put the 7 from the gas 0.56 eV (77%) too low, the 5 splittings on the surface 0.29 eV (31%) too low and the 3 recombinations 0.28 eV (22%) too high. In rev-vdW-DF2, 29 differences between them of over 0.2 eV (0.87 on average) were 58% off, and 86% had the right sign. So rev-vdW-DF2 missed our pass mark (0.2 eV and 25%, with differences under 50% off and 85% right in sign). RPBE met it. Trends between faces are barely tested. No measured case had a halogen, a precursor or a large ligand, or was on Mo or a silicide.", "A random 162 steps were searched again on PET-MAD alone, about three times as hard and from another seed. In rev-vdW-DF2 its top was over 0.1 eV lower (about 14% of a typical barrier) in 24, and that much higher in 11. Only 10 of the lower ones were converged saddles that lead to the products, and those were at most 0.5 eV lower.", "As a test of the program alone, VASP made r²SCAN+rVV10 single points on the same structures for 1099 steps of smaller fragments without spin. Its barriers differed from our DFT code's by a mean 0.004 eV (0.6% of their mean size), and by at most 0.03."], "outcome": "The top is a saddle that was converged on DFT's forces, with a negative curvature along its mode. DFT relaxations from its two sides gave the structures before and after it. Those could stop at 0.05 eV/Å, so either may be a shelf and no true minimum.", "top_above_the_reactants_eV": {"rev-vdW-DF2": 1.07, "r²SCAN+rVV10": 1.1, "optB88-vdW": 1.13, "RPBE": 1.03, "range": "0.10 eV, 9% of their mean size (0.06 eV without RPBE)"}, "reaction_energy_eV": {"rev-vdW-DF2": -0.67, "r²SCAN+rVV10": -0.81, "optB88-vdW": -0.65, "RPBE": -0.74, "range": "0.16 eV, 22% of their mean size (0.16 eV without RPBE)", "signs": "agree"}, "rates": {"about": "By transition-state theory, at kT/h over the highest in free energy of the top and the two sides, with no tunnelling, diffusion or count of equivalent paths. Where two fragments meet, a constant is per site, and is to be multiplied by both coverages. The adsorbate's atoms vibrate harmonically on a rigid slab, with imaginary modes and those under 50 cm⁻¹ raised to that, which understates the entropy of what is loosely bound.", "°C": [200, 300, 400], "forward": {"rev-vdW-DF2_zero_point_change_to_the_top_eV": -0.05, "rev-vdW-DF2_prefactor_over_the_top_at_300_°C_per_s": "4.9e+12", "log10_rate_constant_per_s": {"rev-vdW-DF2": [1.8, 3.8, 5.1], "r²SCAN+rVV10": [1.5, 3.5, 4.9], "optB88-vdW": [1.2, 3.2, 4.7], "RPBE": [2.2, 4.1, 5.4], "range": [1.0, 0.9, 0.7], "range_without_RPBE": [0.6, 0.6, 0.4]}}, "backward": {"rev-vdW-DF2_zero_point_change_to_the_top_eV": -0.03, "rev-vdW-DF2_prefactor_over_the_top_at_300_°C_per_s": "8.0e+12", "log10_rate_constant_per_s": {"rev-vdW-DF2": [-5.4, -2.2, 0.1], "r²SCAN+rVV10": [-7.1, -3.6, -1.1], "optB88-vdW": [-5.8, -2.5, -0.2], "RPBE": [-5.8, -2.5, -0.1], "range": [1.7, 1.4, 1.2], "range_without_RPBE": [1.7, 1.4, 1.2]}}}, "in_rev-vdW-DF2": {"apart": {"CHCCHCHO*": "C to 2 Pt (×2); C to 1 Pt (×2); O to 1 Pt", "CH*": "C to 3 Pt", "CCHCHO*": "C to 3 Pt; C to 1 Pt; O to 1 Pt"}, "along_the_path": {"before": {"eV_against_the_top_on_the_structures_mesh": -1.07, "parting_C1–C3_Å": 1.41, "bonded": "C to 2 Pt (×2); C to 1 Pt; O to 1 Pt"}, "top": {"eV_against_the_top_on_the_structures_mesh": 0.0, "parting_C1–C3_Å": 1.9, "bonded": "C to 3 Pt (×2); C to 1 Pt; O to 1 Pt"}, "after": {"eV_against_the_top_on_the_structures_mesh": -0.25, "parting_C1–C3_Å": 2.39, "bonded": "C to 3 Pt (×2); O to 1 Pt"}}, "at_the_top": {"bonds_to_the_slab_Å": {"C1–Pt(s)": [1.97, 2.09, 2.11], "C3–Pt(s)": [2.02, 2.02, 2.06], "C4–Pt(s)": [2.38], "O8–Pt(s)": [2.13]}, "own_bonds_Å": {"C1–H2": 1.1, "C1–C3": 1.9, "C3–C4": 1.43, "C4–H5": 1.09, "C4–C6": 1.43, "C6–H7": 1.1, "C6–O8": 1.26}, "bader_charge_e": -0.45, "bader_charges_e": {"C1": -0.24, "H2": 0.1, "C3": -0.21, "C4": -0.05, "H5": 0.07, "C6": 0.82, "H7": 0.07, "O8": -1.02}, "work_function_eV": {"clean": 5.95, "with_it": 5.14}, "d_band_centre_of_the_bonded_atoms_when_clean_eV": -2.18, "largest_move_of_a_slab_atom_Å": 0.37, "wavenumbers_cm-1": "73 137 183 246 275 285 351 384 448 515 575 750 799 804 912 935 986 1166 1324 1349 1465 2943 3020 3067", "structure_Å": "C1 0.00 0.00 1.27; H2 0.13 -0.06 2.36; C3 -1.87 -0.29 1.15; C4 -2.76 -0.50 2.25; H5 -3.00 0.36 2.89; C6 -3.16 -1.78 2.75; H7 -3.59 -1.79 3.77; O8 -3.11 -2.91 2.19; Pt(s) -0.74 -1.62 0.13; Pt(s) -1.15 1.46 0.33; Pt(s) 1.55 0.21 0.07; Pt(s) -3.55 -0.30 0.02; Pt(s) -3.04 -3.19 0.08"}}, "doubts": ["Some of these results are doubtful; see the notes after them."], "notes_on_the_results": {"doubts": ["On a rigid slab the saddle has no imaginary mode, so its lowest one is left out of the rates."]}, "run_times": ["a search for a fragment's poses with the learned potential PET-MAD (84 atoms): 603 s on 16 vCPUs (AMD EPYC).", "a search for a step's saddles with the learned potential PET-MAD (84 atoms): 1,084 s on 16 vCPUs (Intel Xeon).", "rev-vdW-DF2 search for a saddle and its ends in our DFT code, with the learned potential PET-MAD choosing the steps, 2 runs (84 atoms): 1,003 to 1,364 s each on 16 vCPUs (AMD EPYC, Intel Xeon).", "rev-vdW-DF2 relaxation of a slab in our DFT code (76 atoms): 85 s on 16 vCPUs (Intel Xeon).", "rev-vdW-DF2 single point on a slab in our DFT code, with a search for lower electronic states, 3 runs (76 to 84 atoms): 26 to 944 s each on 16 vCPUs (AMD EPYC, Intel Xeon).", "r²SCAN+rVV10 single point on a slab in our DFT code, with a search for lower electronic states, 2 runs (76 to 84 atoms): 201 to 231 s each on 16 vCPUs (AMD EPYC).", "optB88-vdW single point on a slab in our DFT code, with a search for lower electronic states, 2 runs (76 to 84 atoms): 106 to 115 s each on 16 vCPUs (AMD EPYC).", "RPBE single point on a slab in our DFT code, with a search for lower electronic states, 2 runs (76 to 84 atoms): 88 to 169 s each on 16 vCPUs (Intel Xeon).", "searches for saddles and their ends with a learned potential, and not DFT (84 atoms): 13 s on one shared H100.", "rev-vdW-DF2 force constants of an adsorbate by finite differences in our DFT code, 2 runs (84 atoms): 501 to 1,466 s each on 16 vCPUs (AMD EPYC, Intel Xeon)."]}